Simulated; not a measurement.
{"formula": "Sn2Ta2O7", "space_group": "Fd-3m", "property": "relaxed structure and ground state", "method": {"name": "rVV10", "program": "VASP 6.6.1", "in_general": "The crystal is relaxed with density functional theory in VASP, a plane-wave PAW code, using rVV10, a nonlocal van der Waals functional, with spin. DFT starts from a learned potential's guess (PET-MAD or PET-OMat) where that lies near the starting structure, and from the starting structure too where the guess goes far. A few collinear magnetic orders are tried wherever a moment survives, and the relaxation keeps the starting symmetry unless such an order lowers it. All this is at 0 K, for perfectly ordered crystals, without zero-point energy, spin–orbit coupling or a Hubbard U. VASP gives the energies, forces and stresses, and our own optimiser moves the atoms and the cell, with the stress corrected for the finite cutoff."}, "values": {"volume_Å3_per_atom": 14.16, "density_g_per_cm3": 7.58, "formation_energy_eV_per_atom": -2.435, "band_gap_eV": 1.55, "least_direct_gap_eV": 1.67, "magnetic_order": "none"}, "structure": {"origin_choice": 2, "cell": {"a": 10.761}, "sites": [["Sn", "16c", 0, 0, 0], ["Ta", "16d", 0.5, 0.5, 0.5], ["O", "8a", 0.125, 0.125, 0.125], ["O", "48f", 0.4376, 0.125, 0.125]], "relaxed_in": "rVV10", "starting_structure": "a calculated one from the Materials Project", "before_relaxation": {"space_group": "Fd-3m", "origin_choice": 2, "cell": {"a": 10.729}, "sites": [["Sn", "16c", 0, 0, 0], ["Ta", "16d", 0.5, 0.5, 0.5], ["O", "8a", 0.125, 0.125, 0.125], ["O", "48f", 0.438, 0.125, 0.125]]}}, "notes_on_the_results": {"notes": ["Relaxed Sn₂Ta₂O₇: space group Fd-3m, 22 atoms in the primitive cell, 14.16 Å³ per atom, 7.58 g/cm³", "Neighbours: Sn has 8 O (2 at 2.33 and 6 at 2.77 Å, the nearest two 180° apart). Ta has 6 O at 2.02 Å [TaO₆ octahedron]. O1 has 4 Sn at 2.33 Å. O2 has 2 Ta at 2.02 Å (141° apart) and 2 Sn at 2.77 Å. The shortest Sn–Sn distance is 3.80 Å, Sn–Ta 3.80 Å and Ta–Ta 3.80 Å.", "Formation energy: −2.435 eV per atom, from grey Sn (space group Fd-3m), bcc Ta (space group Im-3m) and O₂ molecules.", "Magnetism: no moments survive from a start with parallel spins.", "Band gap (rVV10): 1.55 eV, indirect, from L to Γ. The least direct gap is 1.67 eV, at L."]}, "run_times": {"this_calculation": ["VASP, rVV10 single point, 2 runs (22 atoms): 79 s (16 k-points, spin-polarised, light settings) and 85 s (4×4×4 k-mesh) on 32 vCPUs (Intel Xeon).", "The learned potential PET-OMat, finite-difference Hessian to precondition DFT's relaxation (22 atoms): 17 s on 4 vCPUs (Intel Xeon).", "VASP, rVV10 relaxation (22 atoms, 16 k-points, 3 steps): 2.3 min on 32 vCPUs (Intel Xeon).", "VASP, rVV10 single point with band energies (22 atoms, 3×3×3 k-mesh, bands at 28 k-points): 2.8 min on 32 vCPUs (Intel Xeon).", "Together these used 4.2 vCPU-hours."]}}